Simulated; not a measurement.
{"material": "amorphous Si₂₉S₇₁", "nominal_atomic_percent": {"S": 71.0, "Si": 29.0}, "how_its_cells_were_made": "A learned potential (a NEP) cooled 6 melts of about 100 atoms (starting temperature 1200 K) at 0.7 K/ps, under 0.3 GPa, and another, PET-MAD, annealed them. VASP, in r²SCAN+rVV10 without spin, then relaxed each glass's atoms and volume at 0 K. The melts were cooled under a load, which was chosen to bring six trial glasses near their measured densities. So fast a quench leaves more disorder than a real glass has, and the composition may really crystallise or unmix.", "cell": "Number 3 of 6. One cell's values scatter about the glass's.", "atoms_in_the_cell": {"S": 71, "Si": 29}, "structure": {"method": "A learned potential's quench, last relaxed in r²SCAN+rVV10 by our DFT code.", "cubic_cell_side_angstrom": 14.103, "positions_angstrom": {"S": [[4.94, 8.42, 0.17], [11.32, 8.33, 9.7], [2.04, 3.52, 2.98], [7.15, 12.35, 13.29], [4.97, 7.45, 6.31], [7.88, 1.83, 7.35], [5.12, 4.49, 4.63], [13.97, 0.08, 7.16], [3.44, 10.6, 5.39], [9.6, 3.57, 3.3], [2.31, 0.74, 9.58], [13.79, 9.62, 3.71], [5.39, 13.54, 4.16], [4.01, 2.99, 12.65], [7.63, 10.82, 11.99], [3.24, 7.11, 3.09], [2.43, 6.14, 13.08], [12.23, 13.08, 7.15], [2.03, 12.32, 12.32], [10.33, 8.53, 4.12], [5.8, 2.2, 9.93], [0.23, 13.33, 12.3], [4.96, 12.41, 10.42], [12.61, 10.14, 12.2], [9.27, 1.37, 10.61], [9.93, 0.52, 4.95], [6.47, 7.24, 3.09], [3.82, 0.91, 1.28], [0.02, 3.75, 11.47], [12.94, 2.29, 3.91], [9.28, 5.22, 4.53], [0.02, 3.4, 7.98], [1.94, 14.02, 3.75], [11.89, 9.2, 1.09], [8.39, 4.4, 9.93], [12.45, 13.08, 2.62], [12.98, 8.8, 6.79], [12.89, 6.65, 12.49], [0.36, 8.63, 5.43], [4.68, 13.37, 7.35], [2.82, 4.4, 9.25], [7.84, 12.58, 8.14], [12.01, 6.92, 6.82], [5.54, 9.9, 8.21], [11.0, 1.42, 1.06], [6.6, 10.35, 4.75], [5.13, 4.98, 0.95], [1.87, 11.73, 8.7], [1.94, 5.35, 5.85], [7.52, 3.03, 13.04], [8.86, 10.96, 8.98], [4.0, 11.47, 2.14], [0.02, 9.88, 10.8], [10.86, 0.02, 8.32], [1.39, 9.2, 14.04], [9.31, 11.47, 10.87], [0.38, 1.46, 0.94], [3.39, 9.25, 11.44], [3.02, 2.29, 6.28], [11.53, 4.91, 9.51], [8.76, 13.05, 2.26], [5.64, 5.56, 11.55], [10.59, 12.2, 13.82], [11.02, 3.16, 6.54], [10.76, 3.96, 12.74], [13.31, 13.24, 10.47], [9.7, 8.3, 12.59], [9.44, 6.53, 1.31], [8.32, 9.75, 1.25], [12.44, 6.28, 3.07], [0.43, 6.69, 9.34]], "Si": [[9.09, 3.26, 11.61], [10.7, 13.44, 1.45], [12.45, 6.72, 8.89], [12.78, 1.06, 2.18], [5.83, 12.0, 8.5], [2.03, 1.49, 2.32], [4.88, 6.95, 1.7], [12.19, 8.4, 3.05], [3.45, 13.11, 9.08], [9.93, 1.36, 6.9], [7.86, 2.4, 9.38], [10.9, 2.39, 4.57], [3.08, 3.87, 4.83], [10.31, 6.57, 3.27], [3.08, 8.16, 13.25], [2.0, 3.82, 7.35], [9.93, 8.48, 0.6], [5.87, 3.43, 11.69], [5.15, 9.58, 6.14], [0.72, 4.58, 9.61], [12.28, 4.85, 11.5], [8.68, 11.74, 0.56], [4.27, 5.06, 13.11], [3.79, 13.51, 2.76], [1.62, 10.2, 12.17], [11.67, 8.26, 11.8], [4.91, 11.45, 4.09], [4.89, 6.61, 4.36], [0.74, 13.51, 9.0]]}}, "density": {"method": "The volume that VASP's r²SCAN+rVV10 gave after the learned potential's quench.", "known_error": "It was about 4% under the measured density in 32 chalcogenide glasses and films.", "g_per_cm3": 1.83}, "thermal_conductivity": {"method": "Calculated by the harmonic theory of Allen and Feldman, in r²SCAN+rVV10 without spin, by our plane-wave PAW DFT code. That relaxed the cell's atoms again at its volume, to 0.003 eV/Å, and found its force constants by perturbation theory, at 300 eV and Γ. They were interpolated to 4×4×4 wavevectors, with the long-ranged forces of the Born charges. A mode's diffusivity sums its couplings to the others by the heat flux, and we gave that sum's delta function a Gaussian's standard deviation of 0.8 meV, which is four spacings of the lower half of the modes. The modes have Bose–Einstein statistics, and the structure is frozen at every temperature. Anharmonicity, the long free paths of sound waves, any electrons' heat and a film's interfaces are left out.", "known_error": "It usually reads low, and it failed its check on changes. For about 35 chalcogenide glasses and films at room temperature, it gave a median of about 0.75 of the measured value, and 0.6 to 1.15 for eight in ten. Most bulk selenides read about 0.7, as did Ge₂Sb₂Te₅, the best-measured film, while one laboratory's films and two Te-rich glasses mostly read high. It followed the changes among bulk Ge–Ga–Se glasses, but among like tellurides it did worse than assuming none. Other temperatures are unchecked, and many such glasses soften or crystallise below 600 K.", "cautions": ["Some of these results are doubtful; see the notes after them."], "at_300_k_w_per_m_k": 0.222, "along_x_y_and_z_at_300_k_w_per_m_k": [0.185, 0.218, 0.264], "by_temperature_w_per_m_k": {"100 K": 0.159, "150 K": 0.185, "200 K": 0.203, "250 K": 0.214, "300 K": 0.222, "400 K": 0.232, "500 K": 0.237, "600 K": 0.24}, "notes_on_the_results": {"cautions": ["In this cell, some interpolated modes away from Γ are imaginary, and are left out."]}}, "dielectric_response": {"method": "Perturbation theory in r²SCAN+rVV10 by our DFT code, on one shifted k-point, with the ions' part from the harmonic modes at Γ. One soft mode can dominate that part in a cell.", "known_error": "These weren't checked against measurements, and defect levels in a quenched cell's gap can inflate them. In 99 chalcogenide cells the electronic constant was a median 6% above that of a method in VASP, and the static one 9%.", "electronic_dielectric_constant": 3.59, "static_dielectric_constant": 4.59, "mean_born_charges_e": {"S": -0.95, "Si": 2.33}}, "run_times": ["r²SCAN+rVV10 relaxation, perturbation theory with a field and Allen–Feldman sums in our DFT code (100 atoms): 534 s on 16 vCPUs (AMD EPYC)."]}